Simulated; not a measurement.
{"formula": "CaPtAu2", "space_group": "P4/mmm", "property": "plasma frequency and Fermi velocity", "method": {"name": "r²SCAN", "program": "The DFT code and BoltzTraP2 26.3.1", "known_error": "In our tests on 28 metals, its plasma frequencies missed the measured ones by 13% in the median and were mostly too high, most of all in the magnets Fe and FeSn, at 1.7 and 2.6 times the measured."}, "notes": ["BoltzTraP2 interpolated the bands from 1662 irreducible k-points. The sums over the Fermi surface are at 300 K, without spin–orbit coupling. The plasma frequency is Drude's, unscreened. All electrons are taken to have one mean free path λ, which isn't calculated. Correlations that make electrons heavier are left out."], "structure": {"cell": {"a": 4.202, "c": 4.14}, "sites": [["Ca", "1a", 0, 0, 0], ["Pt", "1c", 0.5, 0.5, 0], ["Au", "2e", 0, 0.5, 0.5]], "relaxed_in": "r²SCAN", "starting_structure": "a calculated one from the Alexandria database"}, "values": {"plasma_frequency_eV": 4.94, "rms_fermi_velocity_1e5_m_per_s": 10.0, "resistivity_times_mean_free_path_1e-16_ohm_m2": 21.2, "lowest_plasma_frequency_eV": 4.28, "highest_plasma_frequency_eV": 5.23, "resistivity_times_mean_free_path_along_best_axis_1e-16_ohm_m2": 18.9, "resistivity_times_mean_free_path_along_worst_axis_1e-16_ohm_m2": 27.8}, "ground_state": {"method": "r²SCAN", "program": "dft", "energy_above_hull_meV_per_atom": 99, "magnetic_order": "none"}, "notes_on_the_results": {"notes": ["The plasma frequency is 5.23 eV in the ab plane and 4.28 along c, with a root mean square of 4.94. On their own k-mesh, these sums have 0.17 states per eV and atom at the Fermi level.", "The resistivity times λ is 18.9 × 10⁻¹⁶ Ω m² in the ab plane and 27.8 along c, with a harmonic mean of 21.2."]}, "run_times": {"this_property": ["r²SCAN single point with band energies, 6 runs (4 atoms, 588 k-points): from 6 s (bands at 105 k-points) to 31 s (bands at 320 k-points) on 4 vCPUs, summing to 87 s.", "r²SCAN single point with band energies (4 atoms, 588 k-points, bands at 1,662 k-points): 6 s on 16 vCPUs (AMD EPYC).", "BoltzTraP2, band interpolation and Boltzmann transport, 4 runs (4 atoms, 3 bands): from 5 s (105 irreducible k-points) to 25 s (1,662 irreducible k-points) on 4 vCPUs (AMD EPYC), summing to 46 s.", "Together these used 10 vCPU-minutes."]}}